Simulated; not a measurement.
{"formula": "Rb2CoS2", "space_group": "Ibam", "property": "infrared spectrum", "method": {"name": "r²SCAN+rVV10, from the harmonic vibrations at Γ and the Born charges, with those charges from Berry phases, and with the electronic permittivity in HSE06", "program": "dft", "known_error": "In our tests of r²SCAN on 200 measured infrared and Raman lines of 41 crystals, half of the frequencies were within 1.6% and nine in ten within 7%, soft ones worst, but no intensity was compared with a measurement; none of those tests was on a magnet."}, "notes": ["In our tests HSE06's electronic permittivity was 5% below the measured one in MnO, and 7 to 25% below PBEsol+U's in four oxides.", "By symmetry, the optical modes are 4Ag + 5B1g + 3B2g + 3B3g, seen in Raman spectra alone; 2B1u + 4B2u + 4B3u, seen in infrared spectra alone; and 2Au, seen in neither.", "Only a few kinds of bond are examined in naming a mode's motion, so it may also stretch others.", "The lines are at their harmonic, transverse frequencies. Stability away from Γ wasn't calculated. Intensities are areas, averaged over directions and for a mole of the formula as it's written. A relative one has the largest as 100, and is null where symmetry forbids the line. Brackets give the direction of the field that is absorbed. Only the main shares of the kinetic energy are given.", "The remaining notes are on the crystal's structure and ground state.", "Without a U, the gap in r²SCAN+rVV10 of a compound with moments on an open d shell can be several times too narrow.", "r²SCAN+rVV10 can choose the wrong magnetic order, or give one to a crystal that really has none."], "structure": {"cell": {"a": 6.887, "b": 13.056, "c": 6.135}, "sites": [["Rb", "8j", 0.1609, 0.352, 0], ["Co", "4a", 0, 0, 0.25], ["S", "8j", 0.175, 0.0966, 0]], "relaxed_in": "r²SCAN+rVV10", "starting_structure": "a calculated one from the Materials Project"}, "values": {"infrared_active_lines": 10, "strongest_line_cm-1": 268, "its_intensity_km_per_mol": 440, "total_intensity_km_per_mol": 927, "highest_polar_longitudinal_frequency_cm-1": 331, "lines": [{"frequency_cm-1": 64, "symmetry": "B3u (∥ a)", "relative_intensity": 0, "raman_active": false, "kinetic_energy": "Rb 88%"}, {"frequency_cm-1": 66, "symmetry": "B3g", "relative_intensity": null, "raman_active": true, "kinetic_energy": "Rb 98%"}, {"frequency_cm-1": 69, "symmetry": "B1g", "relative_intensity": null, "raman_active": true, "kinetic_energy": "Rb 97%"}, {"frequency_cm-1": 75, "symmetry": "Ag", "relative_intensity": null, "raman_active": true, "kinetic_energy": "Rb 97%"}, {"frequency_cm-1": 76, "symmetry": "B2u (∥ b)", "relative_intensity": 2, "raman_active": false, "kinetic_energy": "Rb 88%"}, {"frequency_cm-1": 82, "symmetry": "B1g", "relative_intensity": null, "raman_active": true, "kinetic_energy": "Rb 86%"}, {"frequency_cm-1": 84, "symmetry": "Au", "relative_intensity": null, "raman_active": false, "kinetic_energy": "Rb 99%"}, {"frequency_cm-1": 89, "symmetry": "B2g", "relative_intensity": null, "raman_active": true, "kinetic_energy": "Rb 99%"}, {"frequency_cm-1": 94, "symmetry": "Ag", "relative_intensity": null, "raman_active": true, "kinetic_energy": "Rb 94%"}, {"frequency_cm-1": 97, "symmetry": "B1u (∥ c)", "relative_intensity": 7, "raman_active": false, "kinetic_energy": "Rb 41%, Co 36%, S 23%"}, {"frequency_cm-1": 108, "symmetry": "B1g", "relative_intensity": null, "raman_active": true, "kinetic_energy": "S 85%"}, {"frequency_cm-1": 116, "symmetry": "B3u (∥ a)", "relative_intensity": 18, "raman_active": false, "kinetic_energy": "Rb 51%, S 31%, Co 18%"}, {"frequency_cm-1": 122, "symmetry": "B2u (∥ b)", "relative_intensity": 8, "raman_active": false, "kinetic_energy": "Rb 46%, Co 35%, S 19%"}, {"frequency_cm-1": 126, "symmetry": "B2g", "relative_intensity": null, "raman_active": true, "kinetic_energy": "Co 78%, S 22%"}, {"frequency_cm-1": 131, "symmetry": "B3g", "relative_intensity": null, "raman_active": true, "kinetic_energy": "Co 75%, S 24%"}, {"frequency_cm-1": 147, "symmetry": "B2u (∥ b)", "relative_intensity": 6, "raman_active": false, "kinetic_energy": "S 91%"}, {"frequency_cm-1": 153, "symmetry": "Ag", "relative_intensity": null, "raman_active": true, "kinetic_energy": "S 92%"}, {"frequency_cm-1": 160, "symmetry": "B1g", "relative_intensity": null, "raman_active": true, "kinetic_energy": "Co 68%, S 29%"}, {"frequency_cm-1": 161, "symmetry": "B3u (∥ a)", "relative_intensity": 2, "raman_active": false, "kinetic_energy": "S 79%, Co 19%"}, {"frequency_cm-1": 250, "symmetry": "B3g", "relative_intensity": null, "raman_active": true, "kinetic_energy": "S 74%, Co 25%", "motion": "stretches Co–S"}, {"frequency_cm-1": 253, "symmetry": "B2g", "relative_intensity": null, "raman_active": true, "kinetic_energy": "S 77%, Co 22%", "motion": "stretches Co–S"}, {"frequency_cm-1": 264, "symmetry": "Au", "relative_intensity": null, "raman_active": false, "kinetic_energy": "S 99%", "motion": "stretches Co–S"}, {"frequency_cm-1": 268, "symmetry": "B1u (∥ c)", "relative_intensity": 100, "raman_active": false, "kinetic_energy": "S 55%, Co 44%", "motion": "stretches Co–S"}, {"frequency_cm-1": 279, "symmetry": "B3u (∥ a)", "relative_intensity": 31, "raman_active": false, "kinetic_energy": "S 65%, Co 35%", "motion": "stretches Co–S"}, {"frequency_cm-1": 285, "symmetry": "B2u (∥ b)", "relative_intensity": 36, "raman_active": false, "kinetic_energy": "S 64%, Co 35%", "motion": "stretches Co–S"}, {"frequency_cm-1": 295, "symmetry": "Ag", "relative_intensity": null, "raman_active": true, "kinetic_energy": "S 100%", "motion": "stretches Co–S"}, {"frequency_cm-1": 311, "symmetry": "B1g", "relative_intensity": null, "raman_active": true, "kinetic_energy": "S 71%, Co 28%", "motion": "stretches Co–S"}]}, "ground_state": {"method": "r²SCAN+rVV10", "program": "dft", "energy_above_hull_meV_per_atom": 0, "magnetic_order": "antiferromagnetic"}, "notes_on_the_results": {"notes": ["The Born charges, as means over directions and each element's atoms, are 1.14 for Rb, 1.48 for Co and −1.88 for S. A line's dipole needn't follow from the mean Born charges, since their principal values run from 0.92 to 2.58 for Co and from −2.35 to −1.17 for S."]}, "run_times": {"this_property": ["r²SCAN+rVV10 finite-difference Γ-point phonons with their ground state (10 atoms, 48 k-points, spin-polarised): 20 min on 16 vCPUs (AMD EPYC).", "r²SCAN+rVV10 single point with Berry-phase polarisation, 11 runs (10 atoms, 5×5×5 k-mesh, spin-polarised): 16 to 29 s each on 16 vCPUs (AMD EPYC), summing to 3.8 min.", "HSE06 single point (10 atoms, 16 k-points, spin-polarised): 20 s on 16 vCPUs (AMD EPYC).", "HSE06 DFPT permittivity and Born charges with their ground state (10 atoms, 16 k-points, further k-points of its own for the field's response, spin-polarised): 2.1 min on 32 vCPUs (AMD EPYC).", "Together these used 7.5 vCPU-hours."]}}